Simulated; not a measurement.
{"material": "amorphous Ba₀.₅Zr₀.₅O₁.₂₉N₀.₁₄ on 4H-SiC", "family": "amorphous insulators on GaN and silicon carbide", "design": {"channel": "4H-SiC", "host": "Zr", "guest": "Ba", "share": 0.5, "nitrogen": 0.1}, "what": "one periodic stack of amorphous Ba₀.₅Zr₀.₅O₁.₂₉N₀.₁₄ and 4H-SiC(0001), with two interfaces", "formula": "Ba18Zr18C120H24N6O57Si120", "method": "Quenched from the melt with the learned potential PET-MAD, and partly relaxed in r²SCAN with the channel's inner planes held. The barriers use this stack's line-up, HSE06 edges for the channel, and dielectric-dependent PBE0 edges for the vibrating glass. The channel is two mirrored halves, whose backs are capped with hydrogen and face each other across a gap.", "check_against_measurements": {"summary": "Barriers for holes were compared with 18 photoemission values from three groups, mostly of simple oxides on GaN. A change of insulator within one group's values was 0.63 eV off, against 1.03 eV for predicting no change, but among the metal oxides alone it was hardly better than predicting no change. Barriers for electrons failed the same check (1.6 eV off, no better than no change), and oxynitrides, the interface's own dipole and the other properties are unchecked.", "properties": {"barrier for holes": {"bar": "missed, with an error in a change of 0.63 eV, where 0.5 was allowed and predicting no change gives 1.03", "least_change_taken_as_resolved": "0.65 eV"}}, "failed": {"barrier for electrons": "an error in a change of 1.63 eV, against a bar of 0.50 and 1.60 for predicting no change"}}, "known_limit": "Against 12 measured cases on GaN and SiC, ten of this method's conduction edges were within about 0.8 eV, as often high as low. MgO's was about 3 eV too low, and that of an oxide of Al and Ti 1.5 eV too high. So a change in the barrier for electrons between insulators was no better than predicting none.", "caveats": ["By our own rule, a cell is partly crystallised if its cations' strongest Bragg peak is over half a perfect crystal's. Glassy ones have 0.15 to 0.4 of it, and some lie between.", "The hybrid's gaps of these glasses can miss those of real films by about 2 eV either way. Silica's is 9.9 eV against a measured 8.9 (Afanas'ev and Stesmans, 2000), and MgO's barriers on GaN are 2.3 eV for holes and 0.1 for electrons, against a measured 1.2 and 2.8 (Supardan and colleagues, 2019)."], "quench_ps": 13.8, "partly_crystallised": false, "strongest_bragg_peak_of_the_cations": 0.335, "barriers_ev": {"electrons": 0.816, "holes": 0.522}, "r2scan_gap_at_one_k_point_ev": 0.897, "largest_force_left_ev_angstrom": 0.345, "structure_from_learned_potential": {"lattice_angstrom": [[9.228, 5.328, 0.0], [-9.228, 5.328, 0.0], [0.0, 0.0, 47.531]], "sites_fractional": [["Si", 0.0045, 0.5111, 0.5745], ["Si", 0.1689, 0.8385, 0.578], ["Si", 0.9991, 0.0048, 0.5797], ["Si", 0.1603, 0.3394, 0.5777], ["Si", 0.3354, 0.6684, 0.5766], ["Si", 0.3305, 0.1692, 0.5753], ["Si", 0.5008, 0.499, 0.5761], ["Si", 0.6675, 0.8346, 0.5768], ["Si", 0.5001, 0.0015, 0.5776], ["Si", 0.6649, 0.3329, 0.5755], ["Si", 0.8329, 0.668, 0.5769], ["Si", 0.8333, 0.1738, 0.5776], ["C", 0.1723, 0.6742, 0.563], ["C", 0.3345, 0.0032, 0.5636], ["C", 0.1632, 0.1709, 0.5646], ["C", 0.3331, 0.5002, 0.564], ["C", 0.5011, 0.8358, 0.564], ["C", 0.4994, 0.3342, 0.5627], ["C", 0.6664, 0.6677, 0.5633], ["C", 0.8336, 0.0048, 0.5651], ["C", 0.6658, 0.167, 0.5637], ["C", 0.8321, 0.5017, 0.5631], ["C", 0.0, 0.8374, 0.5649], ["C", 0.9973, 0.3382, 0.563], ["Si", 0.1681, 0.6684, 0.5235], ["Si", 0.3334, 0.0001, 0.5238], ["Si", 0.1654, 0.1671, 0.5242], ["Si", 0.333, 0.4997, 0.5238], ["Si", 0.5, 0.8339, 0.5239], ["Si", 0.4998, 0.3335, 0.5231], ["Si", 0.6667, 0.667, 0.5236], ["Si", 0.8337, 0.001, 0.5244], ["Si", 0.6665, 0.1663, 0.5237], ["Si", 0.833, 0.5003, 0.5234], ["Si", 0.0001, 0.8345, 0.5245], ["Si", 0.9993, 0.3337, 0.5235], ["C", 0.1667, 0.5, 0.5105], ["C", 0.3333, 0.8333, 0.5105], ["C", 0.1667, 1.0, 0.5105], ["C", 0.3333, 0.3333, 0.5105], ["C", 0.5, 0.6667, 0.5105], ["C", 0.5, 0.1667, 0.5105], ["C", 0.6667, 0.5, 0.5105], ["C", 0.8333, 0.8333, 0.5105], ["C", 0.6667, 1.0, 0.5105], ["C", 0.8333, 0.3333, 0.5105], ["C", 0.0, 0.6667, 0.5105], ["C", 0.0, 0.1667, 0.5105], ["Si", 0.1667, 0.5, 0.4706], ["Si", 0.3333, 0.8333, 0.4706], ["Si", 0.1667, 1.0, 0.4706], ["Si", 0.3333, 0.3333, 0.4706], ["Si", 0.5, 0.6667, 0.4706], ["Si", 0.5, 0.1667, 0.4706], ["Si", 0.6667, 0.5, 0.4706], ["Si", 0.8333, 0.8333, 0.4706], ["Si", 0.6667, 1.0, 0.4706], ["Si", 0.8333, 0.3333, 0.4706], ["Si", 0.0, 0.6667, 0.4706], ["Si", 0.0, 0.1667, 0.4706], ["C", 0.1667, 0.6667, 0.4573], ["C", 0.3333, 0.0, 0.4573], ["C", 0.1667, 0.1667, 0.4573], ["C", 0.3333, 0.5, 0.4573], ["C", 0.5, 0.8333, 0.4573], ["C", 0.5, 0.3333, 0.4573], ["C", 0.6667, 0.6667, 0.4573], ["C", 0.8333, 0.0, 0.4573], ["C", 0.6667, 0.1667, 0.4573], ["C", 0.8333, 0.5, 0.4573], ["C", 0.0, 0.8333, 0.4573], ["C", 0.0, 0.3333, 0.4573], ["Si", 0.1667, 0.6667, 0.4176], ["Si", 0.3333, 0.0, 0.4176], ["Si", 0.1667, 0.1667, 0.4176], ["Si", 0.3333, 0.5, 0.4176], ["Si", 0.5, 0.8333, 0.4176], ["Si", 0.5, 0.3333, 0.4176], ["Si", 0.6667, 0.6667, 0.4176], ["Si", 0.8333, 0.0, 0.4176], ["Si", 0.6667, 0.1667, 0.4176], ["Si", 0.8333, 0.5, 0.4176], ["Si", 0.0, 0.8333, 0.4176], ["Si", 0.0, 0.3333, 0.4176], ["C", 1.0, 0.5, 0.4045], ["C", 0.1667, 0.8333, 0.4045], ["C", 0.0, 0.0, 0.4045], ["C", 0.1667, 0.3333, 0.4045], ["C", 0.3333, 0.6667, 0.4045], ["C", 0.3333, 0.1667, 0.4045], ["C", 0.5, 0.5, 0.4045], ["C", 0.6667, 0.8333, 0.4045], ["C", 0.5, 1.0, 0.4045], ["C", 0.6667, 0.3333, 0.4045], ["C", 0.8333, 0.6667, 0.4045], ["C", 0.8333, 0.1667, 0.4045], ["Si", 1.0, 0.5, 0.3647], ["Si", 0.1667, 0.8333, 0.3647], ["Si", 0.0, 0.0, 0.3647], ["Si", 0.1667, 0.3333, 0.3647], ["Si", 0.3333, 0.6667, 0.3647], ["Si", 0.3333, 0.1667, 0.3647], ["Si", 0.5, 0.5, 0.3647], ["Si", 0.6667, 0.8333, 0.3647], ["Si", 0.5, 1.0, 0.3647], ["Si", 0.6667, 0.3333, 0.3647], ["Si", 0.8333, 0.6667, 0.3647], ["Si", 0.8333, 0.1667, 0.3647], ["C", 0.1667, 0.6667, 0.3514], ["C", 0.3333, 0.0, 0.3514], ["C", 0.1667, 0.1667, 0.3514], ["C", 0.3333, 0.5, 0.3514], ["C", 0.5, 0.8333, 0.3514], ["C", 0.5, 0.3333, 0.3514], ["C", 0.6667, 0.6667, 0.3514], ["C", 0.8333, 0.0, 0.3514], ["C", 0.6667, 0.1667, 0.3514], ["C", 0.8333, 0.5, 0.3514], ["C", 0.0, 0.8333, 0.3514], ["C", 0.0, 0.3333, 0.3514], ["H", 0.1667, 0.6667, 0.3289], ["H", 0.3333, 0.0, 0.3289], ["H", 0.1667, 0.1667, 0.3289], ["H", 0.3333, 0.5, 0.3289], ["H", 0.5, 0.8333, 0.3289], ["H", 0.5, 0.3333, 0.3289], ["H", 0.6667, 0.6667, 0.3289], ["H", 0.8333, 0.0, 0.3289], ["H", 0.6667, 0.1667, 0.3289], ["H", 0.8333, 0.5, 0.3289], ["H", 0.0, 0.8333, 0.3289], ["H", 0.0, 0.3333, 0.3289], ["Si", 0.9957, 0.5117, 0.997], ["Si", 0.1683, 0.8393, 0.9982], ["Si", 0.9928, 0.9906, 0.0003], ["Si", 0.1654, 0.3362, 0.9971], ["Si", 0.3353, 0.6718, 0.9964], ["Si", 0.3332, 0.1715, 0.9981], ["Si", 0.4997, 0.5046, 0.9994], ["Si", 0.6668, 0.8388, 0.0085], ["Si", 0.5046, 0.0091, 0.9995], ["Si", 0.6667, 0.3359, 0.9979], ["Si", 0.8311, 0.6653, 0.0033], ["Si", 0.8373, 0.173, 0.9985], ["C", 0.1689, 0.6717, 0.0115], ["C", 0.3349, 0.0045, 0.0126], ["C", 0.1609, 0.1649, 0.0117], ["C", 0.333, 0.504, 0.0119], ["C", 0.4992, 0.8376, 0.0133], ["C", 0.5004, 0.338, 0.0125], ["C", 0.665, 0.6703, 0.0144], ["C", 0.8345, 0.004, 0.0141], ["C", 0.6697, 0.1712, 0.0129], ["C", 0.8296, 0.4986, 0.0142], ["C", 0.0018, 0.8328, 0.0147], ["C", 0.0013, 0.3424, 0.0114], ["Si", 0.1668, 0.6668, 0.0516], ["Si", 0.3333, 0.001, 0.0522], ["Si", 0.1659, 0.1665, 0.0519], ["Si", 0.3322, 0.5001, 0.0518], ["Si", 0.4985, 0.8337, 0.0535], ["Si", 0.4998, 0.3337, 0.0521], ["Si", 0.6664, 0.6661, 0.0542], ["Si", 0.8347, 0.002, 0.0539], ["Si", 0.6674, 0.1685, 0.0524], ["Si", 0.8331, 0.4993, 0.053], ["Si", 0.0012, 0.8329, 0.0534], ["Si", 0.0005, 0.3362, 0.0515], ["C", 0.1667, 0.5, 0.0661], ["C", 0.3333, 0.8333, 0.0661], ["C", 0.1667, 1.0, 0.0661], ["C", 0.3333, 0.3333, 0.0661], ["C", 0.5, 0.6667, 0.0661], ["C", 0.5, 0.1667, 0.0661], ["C", 0.6667, 0.5, 0.0661], ["C", 0.8333, 0.8333, 0.0661], ["C", 0.6667, 1.0, 0.0661], ["C", 0.8333, 0.3333, 0.0661], ["C", 0.0, 0.6667, 0.0661], ["C", 0.0, 0.1667, 0.0661], ["Si", 0.1667, 0.5, 0.1059], ["Si", 0.3333, 0.8333, 0.1059], ["Si", 0.1667, 1.0, 0.1059], ["Si", 0.3333, 0.3333, 0.1059], ["Si", 0.5, 0.6667, 0.1059], ["Si", 0.5, 0.1667, 0.1059], ["Si", 0.6667, 0.5, 0.1059], ["Si", 0.8333, 0.8333, 0.1059], ["Si", 0.6667, 1.0, 0.1059], ["Si", 0.8333, 0.3333, 0.1059], ["Si", 0.0, 0.6667, 0.1059], ["Si", 0.0, 0.1667, 0.1059], ["C", 0.1667, 0.6667, 0.1192], ["C", 0.3333, 0.0, 0.1192], ["C", 0.1667, 0.1667, 0.1192], ["C", 0.3333, 0.5, 0.1192], ["C", 0.5, 0.8333, 0.1192], ["C", 0.5, 0.3333, 0.1192], ["C", 0.6667, 0.6667, 0.1192], ["C", 0.8333, 0.0, 0.1192], ["C", 0.6667, 0.1667, 0.1192], ["C", 0.8333, 0.5, 0.1192], ["C", 0.0, 0.8333, 0.1192], ["C", 0.0, 0.3333, 0.1192], ["Si", 0.1667, 0.6667, 0.1589], ["Si", 0.3333, 0.0, 0.1589], ["Si", 0.1667, 0.1667, 0.1589], ["Si", 0.3333, 0.5, 0.1589], ["Si", 0.5, 0.8333, 0.1589], ["Si", 0.5, 0.3333, 0.1589], ["Si", 0.6667, 0.6667, 0.1589], ["Si", 0.8333, 0.0, 0.1589], ["Si", 0.6667, 0.1667, 0.1589], ["Si", 0.8333, 0.5, 0.1589], ["Si", 0.0, 0.8333, 0.1589], ["Si", 0.0, 0.3333, 0.1589], ["C", 1.0, 0.5, 0.1721], ["C", 0.1667, 0.8333, 0.1721], ["C", 0.0, 0.0, 0.1721], ["C", 0.1667, 0.3333, 0.1721], ["C", 0.3333, 0.6667, 0.1721], ["C", 0.3333, 0.1667, 0.1721], ["C", 0.5, 0.5, 0.1721], ["C", 0.6667, 0.8333, 0.1721], ["C", 0.5, 1.0, 0.1721], ["C", 0.6667, 0.3333, 0.1721], ["C", 0.8333, 0.6667, 0.1721], ["C", 0.8333, 0.1667, 0.1721], ["Si", 1.0, 0.5, 0.2119], ["Si", 0.1667, 0.8333, 0.2119], ["Si", 0.0, 0.0, 0.2119], ["Si", 0.1667, 0.3333, 0.2119], ["Si", 0.3333, 0.6667, 0.2119], ["Si", 0.3333, 0.1667, 0.2119], ["Si", 0.5, 0.5, 0.2119], ["Si", 0.6667, 0.8333, 0.2119], ["Si", 0.5, 1.0, 0.2119], ["Si", 0.6667, 0.3333, 0.2119], ["Si", 0.8333, 0.6667, 0.2119], ["Si", 0.8333, 0.1667, 0.2119], ["C", 0.1667, 0.6667, 0.2252], ["C", 0.3333, 0.0, 0.2252], ["C", 0.1667, 0.1667, 0.2252], ["C", 0.3333, 0.5, 0.2252], ["C", 0.5, 0.8333, 0.2252], ["C", 0.5, 0.3333, 0.2252], ["C", 0.6667, 0.6667, 0.2252], ["C", 0.8333, 0.0, 0.2252], ["C", 0.6667, 0.1667, 0.2252], ["C", 0.8333, 0.5, 0.2252], ["C", 0.0, 0.8333, 0.2252], ["C", 0.0, 0.3333, 0.2252], ["H", 0.1667, 0.6667, 0.2477], ["H", 0.3333, 0.0, 0.2477], ["H", 0.1667, 0.1667, 0.2477], ["H", 0.3333, 0.5, 0.2477], ["H", 0.5, 0.8333, 0.2477], ["H", 0.5, 0.3333, 0.2477], ["H", 0.6667, 0.6667, 0.2477], ["H", 0.8333, 0.0, 0.2477], ["H", 0.6667, 0.1667, 0.2477], ["H", 0.8333, 0.5, 0.2477], ["H", 0.0, 0.8333, 0.2477], ["H", 0.0, 0.3333, 0.2477], ["Zr", 0.3557, 0.1871, 0.7963], ["Zr", 0.9616, 0.3825, 0.6354], ["O", 0.4039, 0.0119, 0.787], ["O", 0.5252, 0.3196, 0.6606], ["O", 0.5103, 0.4959, 0.6113], ["Zr", 0.218, 0.5253, 0.7025], ["O", 0.209, 0.3959, 0.7315], ["O", 0.9952, 0.4073, 0.8746], ["O", 0.8941, 0.0766, 0.751], ["Zr", 0.3342, 0.885, 0.9394], ["Ba", 0.0519, 0.208, 0.8524], ["Zr", 0.3592, 0.8625, 0.8188], ["O", 0.2678, 0.7503, 0.9062], ["O", 0.8308, 0.3801, 0.7522], ["O", 0.0521, 0.0601, 0.6891], ["Zr", 0.9357, 0.9661, 0.7243], ["O", 0.797, 0.0864, 0.8133], ["Ba", 0.0475, 0.3104, 0.7757], ["O", 0.9712, 0.4331, 0.8142], ["O", 0.8483, 0.4649, 0.6568], ["O", 0.2687, 0.2381, 0.8829], ["O", 0.0211, 0.5374, 0.6088], ["O", 0.2985, 0.3425, 0.8045], ["Ba", 0.2138, 0.8603, 0.7477], ["N", 0.2947, 0.6644, 0.8451], ["Ba", 0.5116, 0.3556, 0.9278], ["O", 0.541, 0.2905, 0.8723], ["O", 0.3752, 0.5315, 0.6726], ["O", 0.0712, 0.3877, 0.6691], ["O", 0.1767, 0.8455, 0.612], ["O", 0.673, 0.3386, 0.9643], ["Zr", 0.7043, 0.8718, 0.8201], ["O", 0.9509, 0.9356, 0.9675], ["Zr", 0.0446, 0.8592, 0.8447], ["O", 0.6704, 0.6445, 0.6608], ["Ba", 0.4583, 0.4744, 0.8541], ["O", 0.3503, 0.6647, 0.6113], ["O", 0.3958, 0.0631, 0.9144], ["O", 0.663, 0.8223, 0.6114], ["Zr", 0.4283, 0.7946, 0.8777], ["O", 0.5133, 0.8267, 0.7993], ["Ba", 0.8462, 0.5322, 0.7133], ["O", 0.8477, 0.1593, 0.9655], ["O", 0.1299, 0.6498, 0.705], ["Zr", 0.35, 0.1003, 0.874], ["O", 0.2405, 0.0626, 0.8315], ["Ba", 0.1309, 0.4866, 0.9254], ["O", 0.5091, 0.0086, 0.9656], ["Zr", 0.5245, 0.6916, 0.9367], ["O", 0.5034, 0.0085, 0.6125], ["O", 0.9005, 0.0815, 0.8979], ["O", 0.4148, 0.5653, 0.9062], ["O", 0.3315, 0.1742, 0.6101], ["Ba", 0.7884, 0.0034, 0.6532], ["Ba", 0.713, 0.157, 0.9255], ["Ba", 0.2159, 0.2565, 0.6499], ["O", 0.5788, 0.5409, 0.7241], ["O", 0.7477, 0.8731, 0.704], ["O", 0.171, 0.3382, 0.9634], ["N", 0.1537, 0.8464, 0.962], ["Zr", 0.068, 0.5635, 0.8457], ["Ba", 0.6711, 0.1137, 0.7658], ["O", 0.9275, 0.6432, 0.8504], ["O", 0.4104, 0.6926, 0.7209], ["O", 0.8365, 0.1951, 0.6129], ["O", 0.8239, 0.6523, 0.6113], ["Ba", 0.8268, 0.5551, 0.7906], ["O", 0.3193, 0.0214, 0.6646], ["Ba", 0.0082, 0.8448, 0.6486], ["Ba", 0.7109, 0.2518, 0.8424], ["N", 0.5946, 0.8757, 0.9121], ["O", 0.7057, 0.716, 0.7987], ["Ba", 0.4599, 0.5874, 0.7725], ["N", 0.3614, 0.7003, 0.9611], ["Zr", 0.5056, 0.6594, 0.6356], ["O", 0.963, 0.8032, 0.7376], ["O", 0.9966, 0.0123, 0.6142], ["Ba", 0.1242, 0.1186, 0.9301], ["Ba", 0.279, 0.7732, 0.6535], ["O", 0.1372, 0.7747, 0.8137], ["O", 0.5352, 0.8134, 0.663], ["Zr", 0.5666, 0.6826, 0.6992], ["Zr", 0.4553, 0.1408, 0.6359], ["O", 0.9796, 0.5449, 0.9639], ["N", 0.7784, 0.7371, 0.9226], ["O", 0.8904, 0.9173, 0.8476], ["O", 0.5263, 0.5391, 0.966], ["O", 0.2705, 0.1317, 0.7567], ["O", 0.1295, 0.9235, 0.8812], ["Zr", 0.7693, 0.875, 0.8919], ["Zr", 0.9264, 0.741, 0.951], ["O", 0.1372, 0.3517, 0.6115], ["O", 0.652, 0.3239, 0.6103], ["O", 0.6102, 0.7824, 0.8587], ["O", 0.5676, 0.3192, 0.8019], ["Zr", 0.6896, 0.4877, 0.6391], ["Ba", 0.3649, 0.2742, 0.7142], ["N", 0.4522, 0.9743, 0.8553], ["O", 0.3359, 0.1796, 0.9647]]}, "structure_after_r2scan": {"lattice_angstrom": [[9.228, 5.328, 0.0], [-9.228, 5.328, 0.0], [0.0, 0.0, 47.531]], "sites_fractional": [["Si", 0.0044, 0.5081, 0.5747], ["Si", 0.1703, 0.8356, 0.578], ["Si", 0.9986, 0.0011, 0.5795], ["Si", 0.1609, 0.336, 0.5776], ["Si", 0.335, 0.666, 0.5768], ["Si", 0.3309, 0.1666, 0.5752], ["Si", 0.5008, 0.4964, 0.5761], ["Si", 0.6668, 0.8315, 0.5769], ["Si", 0.5007, 0.9987, 0.577], ["Si", 0.6644, 0.3296, 0.5751], ["Si", 0.8319, 0.6638, 0.5764], ["Si", 0.8323, 0.1694, 0.5774], ["C", 0.1719, 0.6711, 0.5629], ["C", 0.3348, 0.0012, 0.5634], ["C", 0.1636, 0.1681, 0.5645], ["C", 0.333, 0.4981, 0.5641], ["C", 0.5008, 0.833, 0.5638], ["C", 0.4992, 0.3319, 0.5625], ["C", 0.6662, 0.6655, 0.5632], ["C", 0.833, 0.0014, 0.5649], ["C", 0.6661, 0.1646, 0.5633], ["C", 0.8322, 0.4985, 0.5629], ["C", 0.0001, 0.834, 0.565], ["C", 0.9972, 0.3353, 0.5631], ["Si", 0.1682, 0.668, 0.5235], ["Si", 0.3335, 0.9997, 0.5238], ["Si", 0.1655, 0.1667, 0.5242], ["Si", 0.3331, 0.4993, 0.524], ["Si", 0.4999, 0.8333, 0.5239], ["Si", 0.4998, 0.3332, 0.5232], ["Si", 0.6666, 0.6665, 0.5237], ["Si", 0.8334, 0.0003, 0.5244], ["Si", 0.6666, 0.166, 0.5236], ["Si", 0.833, 0.4996, 0.5234], ["Si", 0.0001, 0.8338, 0.5245], ["Si", 0.9992, 0.3333, 0.5236], ["C", 0.1667, 0.5, 0.5105], ["C", 0.3333, 0.8333, 0.5105], ["C", 0.1667, 1.0, 0.5105], ["C", 0.3333, 0.3333, 0.5105], ["C", 0.5, 0.6667, 0.5105], ["C", 0.5, 0.1667, 0.5105], ["C", 0.6667, 0.5, 0.5105], ["C", 0.8333, 0.8333, 0.5105], ["C", 0.6667, 1.0, 0.5105], ["C", 0.8333, 0.3333, 0.5105], ["C", 0.0, 0.6667, 0.5105], ["C", 0.0, 0.1667, 0.5105], ["Si", 0.1667, 0.5, 0.4706], ["Si", 0.3333, 0.8333, 0.4706], ["Si", 0.1667, 1.0, 0.4706], ["Si", 0.3333, 0.3333, 0.4706], ["Si", 0.5, 0.6667, 0.4706], ["Si", 0.5, 0.1667, 0.4706], ["Si", 0.6667, 0.5, 0.4706], ["Si", 0.8333, 0.8333, 0.4706], ["Si", 0.6667, 1.0, 0.4706], ["Si", 0.8333, 0.3333, 0.4706], ["Si", 0.0, 0.6667, 0.4706], ["Si", 0.0, 0.1667, 0.4706], ["C", 0.1667, 0.6667, 0.4573], ["C", 0.3333, 0.0, 0.4573], ["C", 0.1667, 0.1667, 0.4573], ["C", 0.3333, 0.5, 0.4573], ["C", 0.5, 0.8333, 0.4573], ["C", 0.5, 0.3333, 0.4573], ["C", 0.6667, 0.6667, 0.4573], ["C", 0.8333, 0.0, 0.4573], ["C", 0.6667, 0.1667, 0.4573], ["C", 0.8333, 0.5, 0.4573], ["C", 0.0, 0.8333, 0.4573], ["C", 0.0, 0.3333, 0.4573], ["Si", 0.1667, 0.6667, 0.4176], ["Si", 0.3333, 0.0, 0.4176], ["Si", 0.1667, 0.1667, 0.4176], ["Si", 0.3333, 0.5, 0.4176], ["Si", 0.5, 0.8333, 0.4176], ["Si", 0.5, 0.3333, 0.4176], ["Si", 0.6667, 0.6667, 0.4176], ["Si", 0.8333, 0.0, 0.4176], ["Si", 0.6667, 0.1667, 0.4176], ["Si", 0.8333, 0.5, 0.4176], ["Si", 0.0, 0.8333, 0.4176], ["Si", 0.0, 0.3333, 0.4176], ["C", 1.0, 0.5, 0.4045], ["C", 0.1667, 0.8333, 0.4045], ["C", 0.0, 0.0, 0.4045], ["C", 0.1667, 0.3333, 0.4045], ["C", 0.3333, 0.6667, 0.4045], ["C", 0.3333, 0.1667, 0.4045], ["C", 0.5, 0.5, 0.4045], ["C", 0.6667, 0.8333, 0.4045], ["C", 0.5, 1.0, 0.4045], ["C", 0.6667, 0.3333, 0.4045], ["C", 0.8333, 0.6667, 0.4045], ["C", 0.8333, 0.1667, 0.4045], ["Si", 1.0, 0.5, 0.3647], ["Si", 0.1667, 0.8333, 0.3647], ["Si", 0.0, 0.0, 0.3647], ["Si", 0.1667, 0.3333, 0.3647], ["Si", 0.3333, 0.6667, 0.3647], ["Si", 0.3333, 0.1667, 0.3647], ["Si", 0.5, 0.5, 0.3647], ["Si", 0.6667, 0.8333, 0.3647], ["Si", 0.5, 1.0, 0.3647], ["Si", 0.6667, 0.3333, 0.3647], ["Si", 0.8333, 0.6667, 0.3647], ["Si", 0.8333, 0.1667, 0.3647], ["C", 0.1667, 0.6667, 0.3514], ["C", 0.3333, 0.0, 0.3514], ["C", 0.1667, 0.1667, 0.3514], ["C", 0.3333, 0.5, 0.3514], ["C", 0.5, 0.8333, 0.3514], ["C", 0.5, 0.3333, 0.3514], ["C", 0.6667, 0.6667, 0.3514], ["C", 0.8333, 0.0, 0.3514], ["C", 0.6667, 0.1667, 0.3514], ["C", 0.8333, 0.5, 0.3514], ["C", 0.0, 0.8333, 0.3514], ["C", 0.0, 0.3333, 0.3514], ["H", 0.1667, 0.6667, 0.3289], ["H", 0.3333, 0.0, 0.3289], ["H", 0.1667, 0.1667, 0.3289], ["H", 0.3333, 0.5, 0.3289], ["H", 0.5, 0.8333, 0.3289], ["H", 0.5, 0.3333, 0.3289], ["H", 0.6667, 0.6667, 0.3289], ["H", 0.8333, 0.0, 0.3289], ["H", 0.6667, 0.1667, 0.3289], ["H", 0.8333, 0.5, 0.3289], ["H", 0.0, 0.8333, 0.3289], ["H", 0.0, 0.3333, 0.3289], ["Si", 0.9975, 0.5092, 0.9986], ["Si", 0.1705, 0.836, 0.9985], ["Si", 0.9883, 0.9874, 0.9993], ["Si", 0.1653, 0.3331, 0.9966], ["Si", 0.3299, 0.6649, 0.9984], ["Si", 0.3328, 0.1685, 0.9975], ["Si", 0.4987, 0.5006, 0.9988], ["Si", 0.6656, 0.8379, 0.0076], ["Si", 0.502, 0.0031, 0.9991], ["Si", 0.6637, 0.3328, 0.998], ["Si", 0.8309, 0.6642, 0.0109], ["Si", 0.8357, 0.1726, 0.9971], ["C", 0.1665, 0.669, 0.013], ["C", 0.3347, 0.0024, 0.0124], ["C", 0.1594, 0.161, 0.0109], ["C", 0.3324, 0.499, 0.0122], ["C", 0.4974, 0.8335, 0.0134], ["C", 0.499, 0.3354, 0.0124], ["C", 0.6642, 0.6684, 0.0142], ["C", 0.833, 0.0036, 0.0133], ["C", 0.6677, 0.1682, 0.0121], ["C", 0.8284, 0.4964, 0.0146], ["C", 0.0014, 0.8314, 0.0145], ["C", 0.0006, 0.3396, 0.0111], ["Si", 0.1669, 0.6666, 0.0523], ["Si", 0.3339, 0.0007, 0.0521], ["Si", 0.1653, 0.1658, 0.0514], ["Si", 0.3318, 0.4983, 0.0519], ["Si", 0.499, 0.8337, 0.0535], ["Si", 0.4985, 0.3326, 0.052], ["Si", 0.6648, 0.666, 0.055], ["Si", 0.8339, 0.0023, 0.0534], ["Si", 0.6665, 0.1672, 0.0519], ["Si", 0.8328, 0.4981, 0.0542], ["Si", 0.0023, 0.8339, 0.0543], ["Si", 0.0008, 0.3353, 0.0514], ["C", 0.1667, 0.5, 0.0661], ["C", 0.3333, 0.8333, 0.0661], ["C", 0.1667, 1.0, 0.0661], ["C", 0.3333, 0.3333, 0.0661], ["C", 0.5, 0.6667, 0.0661], ["C", 0.5, 0.1667, 0.0661], ["C", 0.6667, 0.5, 0.0661], ["C", 0.8333, 0.8333, 0.0661], ["C", 0.6667, 1.0, 0.0661], ["C", 0.8333, 0.3333, 0.0661], ["C", 0.0, 0.6667, 0.0661], ["C", 0.0, 0.1667, 0.0661], ["Si", 0.1667, 0.5, 0.1059], ["Si", 0.3333, 0.8333, 0.1059], ["Si", 0.1667, 1.0, 0.1059], ["Si", 0.3333, 0.3333, 0.1059], ["Si", 0.5, 0.6667, 0.1059], ["Si", 0.5, 0.1667, 0.1059], ["Si", 0.6667, 0.5, 0.1059], ["Si", 0.8333, 0.8333, 0.1059], ["Si", 0.6667, 1.0, 0.1059], ["Si", 0.8333, 0.3333, 0.1059], ["Si", 0.0, 0.6667, 0.1059], ["Si", 0.0, 0.1667, 0.1059], ["C", 0.1667, 0.6667, 0.1192], ["C", 0.3333, 0.0, 0.1192], ["C", 0.1667, 0.1667, 0.1192], ["C", 0.3333, 0.5, 0.1192], ["C", 0.5, 0.8333, 0.1192], ["C", 0.5, 0.3333, 0.1192], ["C", 0.6667, 0.6667, 0.1192], ["C", 0.8333, 0.0, 0.1192], ["C", 0.6667, 0.1667, 0.1192], ["C", 0.8333, 0.5, 0.1192], ["C", 0.0, 0.8333, 0.1192], ["C", 0.0, 0.3333, 0.1192], ["Si", 0.1667, 0.6667, 0.1589], ["Si", 0.3333, 0.0, 0.1589], ["Si", 0.1667, 0.1667, 0.1589], ["Si", 0.3333, 0.5, 0.1589], ["Si", 0.5, 0.8333, 0.1589], ["Si", 0.5, 0.3333, 0.1589], ["Si", 0.6667, 0.6667, 0.1589], ["Si", 0.8333, 0.0, 0.1589], ["Si", 0.6667, 0.1667, 0.1589], ["Si", 0.8333, 0.5, 0.1589], ["Si", 0.0, 0.8333, 0.1589], ["Si", 0.0, 0.3333, 0.1589], ["C", 1.0, 0.5, 0.1721], ["C", 0.1667, 0.8333, 0.1721], ["C", 0.0, 0.0, 0.1721], ["C", 0.1667, 0.3333, 0.1721], ["C", 0.3333, 0.6667, 0.1721], ["C", 0.3333, 0.1667, 0.1721], ["C", 0.5, 0.5, 0.1721], ["C", 0.6667, 0.8333, 0.1721], ["C", 0.5, 1.0, 0.1721], ["C", 0.6667, 0.3333, 0.1721], ["C", 0.8333, 0.6667, 0.1721], ["C", 0.8333, 0.1667, 0.1721], ["Si", 1.0, 0.5, 0.2119], ["Si", 0.1667, 0.8333, 0.2119], ["Si", 0.0, 0.0, 0.2119], ["Si", 0.1667, 0.3333, 0.2119], ["Si", 0.3333, 0.6667, 0.2119], ["Si", 0.3333, 0.1667, 0.2119], ["Si", 0.5, 0.5, 0.2119], ["Si", 0.6667, 0.8333, 0.2119], ["Si", 0.5, 1.0, 0.2119], ["Si", 0.6667, 0.3333, 0.2119], ["Si", 0.8333, 0.6667, 0.2119], ["Si", 0.8333, 0.1667, 0.2119], ["C", 0.1667, 0.6667, 0.2252], ["C", 0.3333, 0.0, 0.2252], ["C", 0.1667, 0.1667, 0.2252], ["C", 0.3333, 0.5, 0.2252], ["C", 0.5, 0.8333, 0.2252], ["C", 0.5, 0.3333, 0.2252], ["C", 0.6667, 0.6667, 0.2252], ["C", 0.8333, 0.0, 0.2252], ["C", 0.6667, 0.1667, 0.2252], ["C", 0.8333, 0.5, 0.2252], ["C", 0.0, 0.8333, 0.2252], ["C", 0.0, 0.3333, 0.2252], ["H", 0.1667, 0.6667, 0.2477], ["H", 0.3333, 0.0, 0.2477], ["H", 0.1667, 0.1667, 0.2477], ["H", 0.3333, 0.5, 0.2477], ["H", 0.5, 0.8333, 0.2477], ["H", 0.5, 0.3333, 0.2477], ["H", 0.6667, 0.6667, 0.2477], ["H", 0.8333, 0.0, 0.2477], ["H", 0.6667, 0.1667, 0.2477], ["H", 0.8333, 0.5, 0.2477], ["H", 0.0, 0.8333, 0.2477], ["H", 0.0, 0.3333, 0.2477], ["Zr", 0.3686, 0.1458, 0.7953], ["Zr", 0.9647, 0.3711, 0.6343], ["O", 0.4552, 0.9991, 0.7924], ["O", 0.5315, 0.3079, 0.6607], ["O", 0.5105, 0.4911, 0.6112], ["Zr", 0.2188, 0.4878, 0.7022], ["O", 0.2114, 0.3438, 0.7278], ["O", 0.9954, 0.3566, 0.8752], ["O", 0.9245, 0.0313, 0.7525], ["Zr", 0.3264, 0.8544, 0.9401], ["Ba", 0.048, 0.1543, 0.8496], ["Zr", 0.3715, 0.8158, 0.8177], ["O", 0.3043, 0.7043, 0.9103], ["O", 0.8244, 0.3137, 0.7514], ["O", 0.02, 0.0157, 0.6846], ["Zr", 0.9304, 0.9195, 0.7217], ["O", 0.8036, 0.0271, 0.8118], ["Ba", 0.0588, 0.2691, 0.774], ["O", 0.9765, 0.3733, 0.8143], ["O", 0.8517, 0.4578, 0.6558], ["O", 0.2624, 0.1713, 0.8813], ["O", 0.0211, 0.532, 0.6089], ["O", 0.2851, 0.2818, 0.8037], ["Ba", 0.2132, 0.8109, 0.7492], ["N", 0.2942, 0.6174, 0.8444], ["Ba", 0.5198, 0.3262, 0.9254], ["O", 0.5448, 0.2371, 0.87], ["O", 0.3732, 0.5126, 0.6713], ["O", 0.0598, 0.3588, 0.669], ["O", 0.1833, 0.8423, 0.6118], ["O", 0.679, 0.3485, 0.9648], ["Zr", 0.7119, 0.816, 0.8195], ["O", 0.9388, 0.9198, 0.9674], ["Zr", 0.0583, 0.8101, 0.8405], ["O", 0.673, 0.6399, 0.6602], ["Ba", 0.4539, 0.4121, 0.8509], ["O", 0.3491, 0.6616, 0.6115], ["O", 0.4054, 0.0262, 0.9136], ["O", 0.6605, 0.8171, 0.6114], ["Zr", 0.4346, 0.7365, 0.8754], ["O", 0.5167, 0.7673, 0.7987], ["Ba", 0.8475, 0.4844, 0.7125], ["O", 0.8476, 0.1656, 0.9638], ["O", 0.1316, 0.612, 0.7068], ["Zr", 0.3533, 0.048, 0.8731], ["O", 0.2514, 0.0154, 0.8298], ["Ba", 0.0803, 0.4473, 0.9266], ["O", 0.5016, 0.9902, 0.9651], ["Zr", 0.4569, 0.6301, 0.9357], ["O", 0.5062, 0.0034, 0.6119], ["O", 0.8961, 0.0262, 0.8956], ["O", 0.3862, 0.4868, 0.9057], ["O", 0.3326, 0.1693, 0.61], ["Ba", 0.7856, 0.9929, 0.6543], ["Ba", 0.7008, 0.0851, 0.9206], ["Ba", 0.2029, 0.2309, 0.6495], ["O", 0.5852, 0.5067, 0.7211], ["O", 0.7267, 0.8501, 0.7094], ["O", 0.1726, 0.3356, 0.9628], ["N", 0.154, 0.8405, 0.9621], ["Zr", 0.0669, 0.5048, 0.8455], ["Ba", 0.6813, 0.0348, 0.7604], ["O", 0.9357, 0.5918, 0.8438], ["O", 0.4065, 0.6468, 0.7232], ["O", 0.8342, 0.1857, 0.6127], ["O", 0.8199, 0.6425, 0.6106], ["Ba", 0.8322, 0.5025, 0.7893], ["O", 0.3256, 0.0155, 0.6653], ["Ba", 0.0008, 0.8251, 0.6464], ["Ba", 0.6947, 0.1873, 0.8349], ["N", 0.6067, 0.8037, 0.9133], ["O", 0.7245, 0.6759, 0.7954], ["Ba", 0.473, 0.5324, 0.771], ["N", 0.3353, 0.6801, 0.9634], ["Zr", 0.5034, 0.6529, 0.6354], ["O", 0.9695, 0.761, 0.7312], ["O", 0.9957, 0.0062, 0.6139], ["Ba", 0.1259, 0.1064, 0.9301], ["Ba", 0.2746, 0.7614, 0.6553], ["O", 0.155, 0.7403, 0.8067], ["O", 0.529, 0.7981, 0.6646], ["Zr", 0.5643, 0.6526, 0.6993], ["Zr", 0.456, 0.1311, 0.6351], ["O", 0.9756, 0.5423, 0.9659], ["N", 0.8567, 0.7126, 0.9172], ["O", 0.8992, 0.8616, 0.8469], ["O", 0.5309, 0.536, 0.9652], ["O", 0.3091, 0.0894, 0.7548], ["O", 0.1509, 0.8496, 0.8761], ["Zr", 0.7818, 0.8173, 0.8907], ["Zr", 0.9289, 0.7188, 0.954], ["O", 0.1377, 0.3454, 0.6116], ["O", 0.6499, 0.3171, 0.6098], ["O", 0.6139, 0.7176, 0.8581], ["O", 0.5656, 0.3099, 0.8037], ["Zr", 0.6893, 0.479, 0.6388], ["Ba", 0.3752, 0.233, 0.7114], ["N", 0.4681, 0.9205, 0.8553], ["O", 0.3391, 0.1759, 0.9641]]}, "definitions": "The barrier for holes is the channel's valence edge less the insulator's, and that for electrons is the insulator's conduction edge less the channel's. By our own rule, the glass's valence edge passes over one filled level for every 20 anions, which in oxides usually puts it 0.2 to 0.7 eV under the highest, and with nitrogen can put it further. Its conduction edge passes over up to as many empty levels that are spread over fewer than ten atoms.", "run_times": ["r²SCAN and HSE06 on the channel's crystal (8 atoms): 8 s on 16 vCPUs (Intel Xeon).", "melt, quench and vibrations of the glass with PET-MAD, 6 runs (97 atoms): 1,529 to 1,583 s each on 4 vCPUs (AMD EPYC).", "r²SCAN relaxation of the glass in the DFT code, 6 runs (97 atoms): 245 to 844 s each on 16 vCPUs (AMD EPYC, Intel Xeon).", "levels of the glass in the DFT code, once with HSE06 and twice with dielectric-dependent PBE0, 6 runs (97 atoms): 289 to 445 s each on 16 vCPUs (AMD EPYC).", "melt and quench of the insulator on the channel with PET-MAD, 10 runs (267 atoms): 1,017 to 1,585 s each on 16 vCPUs (AMD EPYC).", "r²SCAN relaxation of the stack in the DFT code, 10 runs (363 atoms): 269 to 613 s each on 16 vCPUs (AMD EPYC, Intel Xeon)."]}